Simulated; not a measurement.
{"step": "Al(CH3CH(CH2)CH3)2(iPr-amd)* → Al(CH3CH(CH2)CH3)2* + iPr-amd*", "abbreviations": {"CH3CH(CH2)CH3": "isobutyl, C4H9", "iPr-amd": "N,N'-diisopropylacetamidinate, C8H17N2"}, "face": "θ-CuAl₂(101)", "about": "Part of a network of reactions for the thermal atomic layer deposition of CuAl2 on itself. The slab was cut from the crystal at rev-vdW-DF2's lattice (a = 6.044, c = 4.870 Å), and is 6.3 Å thick, with its lowest 42% of atoms held and Al and Cu outermost. In rev-vdW-DF2 its surface energy is 20% above that of the lowest face that was tried, (001), at chemical potentials midway between those of the film's equilibria with its two neighbouring solids. In rev-vdW-DF2's tests of this slab with Cl, CO and an adatom, a finer k-mesh than the energies' moved an energy of adsorption by up to 0.03 eV (2.5%), a wider cell (where the site was the same) by 0.01 eV (1.1%), and more held layers by 0.11 eV (10.4%), where the percentages are of those energies' mean size. By rev-vdW-DF2's static energies this ending would take up more Al even at the film's Al-poor limit, so a lone fragment here binds to a face that would probably be partly covered. The film is taken to be this form of the crystal, though it may grow in another, or be amorphous.", "method": "Plane-wave PAW DFT in our DFT code. rev-vdW-DF2 made the structures and vibrations, from starts that learned potentials proposed, and r²SCAN+rVV10, optB88-vdW and RPBE are single points on those structures. optB88-vdW is close kin to rev-vdW-DF2, so their agreement shows little, and RPBE has no dispersion, so it binds large fragments too weakly. A star marks what is adsorbed. Each fragment is alone in its cell on a clean face, where a film that grows is crowded and rough. Energies are electronic, with no zero-point energy unless they say so. The slab is Al64Cu32, with its lowest 40 atoms held, in a cell of 1.88 nm² by 25 Å, with a dipole correction. Its k-mesh is 2×2 shifted for structures and 2×2 shifted for energies, which are extrapolated from a Gaussian smearing of 0.2 eV. Each energy had a search for lower electronic states. rev-vdW-DF2's also tested for a magnet, and the other methods have spin only where it found one. Wavenumbers are with the slab held still, so by the reduced mass the stretch of a bond to one of its atoms is too low, by up to about half where that atom is much the lighter. Reactants and products are each at their lowest found, and apart, from runs that aren't among those timed here. Free molecules and solids were relaxed in rev-vdW-DF2 too, in cells and meshes of their own, and each method has one cutoff for them and the slab. Atoms count as bonded within 1.22 times the sum of their covalent radii plus 0.1 Å, and hollows of different stacking aren't told apart.", "search": "The learned potential PET-MAD began 32 scans, and refined the lowest, which it also tried at 24 other places. Another learned potential climbed from 32 copies of the lowest tops. DFT tried 2 of the lowest paths, and a lower one may exist. Moves between sites and conformers are taken to be faster than the step. One calculator jumped between all these structures, which is the likely cause of any warning on its trajectory's energy.", "known_errors": ["Against 15 barriers of small molecules on Ru, Rh, Ir and NiAl, derived from measurements (three are those of functionals that match molecular beams, one of them RPBE), the mean absolute error was 0.41 eV (46% of the mean size) in rev-vdW-DF2, 0.50 (55%) in r²SCAN+rVV10, 0.35 (39%) in optB88-vdW and 0.16 (18%) in RPBE. On average rev-vdW-DF2 put the 7 from the gas 0.56 eV (77%) too low, the 5 splittings on the surface 0.29 eV (31%) too low and the 3 recombinations 0.28 eV (22%) too high. In rev-vdW-DF2, 29 differences between them of over 0.2 eV (0.87 on average) were 58% off, and 86% had the right sign. So rev-vdW-DF2 missed our pass mark (0.2 eV and 25%, with differences under 50% off and 85% right in sign). RPBE met it. Trends between faces are barely tested. No measured case had a halogen, a precursor or a large ligand, or was on Mo or a silicide.", "In all 26 whole reactions that were checked against tabulated enthalpies (of metal halides, carbonyls and RuO₄), all four methods put the way from the gaseous precursor to the film too far uphill, by a mean 1.6 to 1.9 eV a molecule (47% to 57% of the mean size). Their spread doesn't show this error, and how it's shared among the steps is unknown.", "A random 162 steps were searched again on PET-MAD alone, about three times as hard and from another seed. In rev-vdW-DF2 its top was over 0.1 eV lower (about 14% of a typical barrier) in 24, and that much higher in 11. Only 10 of the lower ones were converged saddles that lead to the products, and those were at most 0.5 eV lower.", "As a test of the program alone, VASP made r²SCAN+rVV10 single points on the same structures for 1099 steps of smaller fragments without spin. Its barriers differed from our DFT code's by a mean 0.004 eV (0.6% of their mean size), and by at most 0.03."], "outcome": "The top is a saddle that was converged on DFT's forces, with a negative curvature along its mode. DFT relaxations from its two sides gave the structures before and after it. Those could stop at 0.05 eV/Å, so either may be a shelf and no true minimum.", "top_above_the_reactants_eV": {"r²SCAN+rVV10": 0.5, "optB88-vdW": 0.41, "RPBE": 0.31}, "top_above_the_free_molecule_eV": {"r²SCAN+rVV10": -0.77, "optB88-vdW": -0.97, "RPBE": 1.56, "signs": "differ, but only by RPBE's"}, "reaction_energy_eV": {"rev-vdW-DF2": -0.18, "r²SCAN+rVV10": -0.28, "optB88-vdW": -0.09, "RPBE": -0.52, "range": "0.43 eV, 161% of their mean size (0.19 eV without RPBE)", "signs": "agree"}, "rates": {"about": "By transition-state theory, at kT/h over the highest in free energy of the top and the two sides, with no tunnelling, diffusion or count of equivalent paths. Where two fragments meet, a constant is per site, and is to be multiplied by both coverages. The adsorbate's atoms vibrate harmonically on a rigid slab, with imaginary modes and those under 50 cm⁻¹ raised to that, which understates the entropy of what is loosely bound.", "°C": [200, 300, 400], "forward": {"rev-vdW-DF2_zero_point_change_to_the_top_eV": -0.03, "rev-vdW-DF2_prefactor_over_the_top_at_300_°C_per_s": "1.7e+13", "log10_rate_constant_per_s": {"rev-vdW-DF2": [8.9, 9.7, 10.3], "r²SCAN+rVV10": [8.2, 9.1, 9.7], "optB88-vdW": [9.2, 9.9, 10.5], "RPBE": [10.2, 10.8, 11.2], "range": [2.0, 1.7, 1.5], "range_without_RPBE": [1.0, 0.8, 0.8]}}, "backward": {"rev-vdW-DF2_zero_point_change_to_the_top_eV": 0.03, "rev-vdW-DF2_prefactor_over_the_top_at_300_°C_per_s": "1.5e+11", "log10_rate_constant_per_s": {"rev-vdW-DF2": [4.3, 5.5, 6.3], "r²SCAN+rVV10": [2.5, 4.0, 5.1], "optB88-vdW": [5.6, 6.6, 7.2], "RPBE": [2.1, 3.7, 4.8], "range": [3.5, 2.9, 2.4], "range_without_RPBE": [3.1, 2.6, 2.1]}}, "from_the_gas": {"about": "Of an ideal gas that is trapped at every collision, and then either leaves or takes this step, on 15 sites a nm².", "collisions_per_site_and_s_at_10_Pa": [4800.0, 4400.0, 4000.0], "log10_chance_per_collision": {"rev-vdW-DF2": [-0.3, -1.3, -2.0], "r²SCAN+rVV10": [-0.1, -0.9, -1.8], "optB88-vdW": [0.0, 0.0, -0.4], "RPBE": [-24.4, -21.4, -19.2], "range": [24.4, 21.4, 18.8], "range_without_RPBE": [0.3, 1.3, 1.6]}}}, "in_rev-vdW-DF2": {"apart": {"Al(CH3CH(CH2)CH3)2(iPr-amd)*": "Al to 1 Al and 1 Cu; C to 1 Al; N to 1 Al (×2)", "Al(CH3CH(CH2)CH3)2*": "Al to 1 Al and 1 Cu", "iPr-amd*": "C to 1 Al; N to 1 Al and 1 Cu; N to 1 Al"}, "along_the_path": {"before": {"eV_against_the_top_on_the_structures_mesh": -0.08, "parting_Al1–N33_Å": 2.16, "bonded": "Al to 1 Cu; C to 1 Al; N to 1 Al (×2)"}, "top": {"eV_against_the_top_on_the_structures_mesh": 0.0, "parting_Al1–N33_Å": 2.8, "bonded": "Al to 1 Al and 1 Cu; C to 1 Al; N to 1 Al (×2)"}, "after": {"eV_against_the_top_on_the_structures_mesh": -0.05, "parting_Al1–N33_Å": 3.61, "bonded": "Al to 1 Al and 1 Cu; C to 1 Al; N to 1 Al (×2)"}}, "at_the_top": {"bonds_to_the_slab_Å": {"Al1–Cu(s)": [2.5], "Al1–Al(s)": [2.96], "C32–Al(s)": [2.44], "N33–Al(s)": [2.01], "N44–Al(s)": [2.01]}, "own_bonds_Å": {"Al1–C2": 2.0, "C2–C5": 1.54, "C5–C7": 1.53, "C5–C11": 1.53, "Al1–C15": 2.0, "C15–C18": 1.54, "C18–C20": 1.53, "C18–C24": 1.53, "C28–C32": 1.5, "C32–N33": 1.36, "N33–C34": 1.47, "C34–C36": 1.54, "C34–C40": 1.52, "C32–N44": 1.32, "N44–C45": 1.46, "C45–C47": 1.53, "C45–C51": 1.53}, "bader_charge_e": -0.59, "bader_charges_e": {"Al1": 1.91, "C2": -0.66, "C5": 0.09, "C7": 0.01, "C11": 0.02, "C15": -0.67, "C18": 0.07, "C20": 0.01, "C24": 0.02, "C28": 0.01, "C32": 0.97, "N33": -1.35, "C34": 0.36, "C36": 0.02, "C40": 0.0, "N44": -1.35, "C45": 0.36, "C47": 0.01, "C51": 0.01}, "work_function_eV": {"clean": 4.58, "with_it": 3.87}, "d_band_centre_of_the_bonded_atoms_when_clean_eV": -3.3, "largest_move_of_a_slab_atom_Å": 0.76, "wavenumbers_cm-1": "75i 26 31 37 49 56 66 70 74 80 87 91 95 99 120 121 128 130 132 165 181 192 194 197 221 226 232 243 246 257 261 278 283 290 315 325 342 363 375 381 389 419 428 451 468 486 525 550 584 596 611 637 667 776 786 808 810 863 893 895 895 906 917 921 933 935 938 940 946 988 994 1003 1008 1010 1043 1054 1105 1110 1119 1132 1141 1153 1154 1160 1167 1178 1183 1198 1283 1289 1290 1293 1303 1309 1315 1320 1335 1342 1344 1345 1346 1358 1361 1361 1365 1371 1377 1395 1414 1418 1423 1423 1425 1425 1430 1433 1434 1439 1442 1444 1444 1447 1449 1450 1451 1452 1531 2792 2814 2845 2857 2881 2902 2906 2910 2916 2916 2929 2934 2936 2938 2943 2963 2970 2971 2973 2979 2980 2986 2989 2991 2994 2995 2999 2999 3003 3010 3014 3016 3021 3038 3090", "structure_Å": "Al1 0.00 0.00 2.21; C2 -1.91 -0.23 2.77; H3 -2.48 -0.05 1.83; H4 -2.09 -1.30 2.98; C5 -2.53 0.62 3.88; H6 -3.63 0.43 3.88; C7 -2.35 2.12 3.62; H8 -2.87 2.73 4.38; H9 -1.28 2.40 3.65; H10 -2.75 2.40 2.64; C11 -2.02 0.22 5.27; H12 -2.23 -0.84 5.48; H13 -2.49 0.83 6.06; H14 -0.93 0.36 5.35; C15 1.32 0.77 3.50; H16 1.82 -0.08 4.01; H17 0.71 1.25 4.29; C18 2.38 1.80 3.03; H19 2.67 1.58 1.97; C20 1.81 3.22 3.07; H21 0.88 3.31 2.49; H22 1.59 3.50 4.11; H23 2.52 3.95 2.66; C24 3.67 1.73 3.86; H25 3.45 1.95 4.92; H26 4.13 0.73 3.81; H27 4.41 2.46 3.51; C28 -0.28 -3.30 4.63; H29 -1.31 -3.51 4.92; H30 0.36 -4.09 5.05; H31 0.03 -2.35 5.09; C32 -0.13 -3.21 3.14; N33 0.95 -2.62 2.55; C34 2.24 -2.68 3.25; H35 2.12 -2.24 4.26; C36 2.72 -4.13 3.40; H37 2.91 -4.56 2.40; H38 1.99 -4.78 3.91; H39 3.67 -4.17 3.97; C40 3.28 -1.89 2.49; H41 3.45 -2.37 1.52; H42 4.24 -1.89 3.03; H43 2.98 -0.85 2.31; N44 -0.99 -3.63 2.23; C45 -2.20 -4.41 2.47; H46 -2.54 -4.67 1.44; C47 -1.90 -5.75 3.15; H48 -1.04 -6.25 2.66; H49 -1.68 -5.64 4.22; H50 -2.77 -6.41 3.05; C51 -3.36 -3.66 3.13; H52 -4.25 -4.32 3.13; H53 -3.62 -2.75 2.57; H54 -3.15 -3.39 4.17; Cu(s) 0.06 -0.58 -0.22; Al(s) -0.05 1.94 -0.04; Al(s) 0.19 -2.99 0.73"}}, "notes": ["Whatever has over nine atoms other than H is in a wider cell than the rest. Each energy is taken against its own cell's clean slab.", "In RPBE the reactant lies above the free molecule at this structure, so that method's rates here mean little.", "No barrier was sought between the gas and its adsorbed state."], "notes_on_the_results": {"doubts": ["The top moves an atom of the slab by 0.76 Å, so it doesn't simply lie on the face as that was cut."]}, "run_times": ["a search for a fragment's poses with the learned potential PET-MAD (150 atoms): 2,271 s on 16 vCPUs (Intel Xeon).", "a search for a step's saddles with the learned potential PET-MAD (150 atoms): 2,965 s on 16 vCPUs (AMD EPYC).", "rev-vdW-DF2 search for a saddle and its ends in our DFT code, with the learned potential PET-MAD choosing the steps (150 atoms): 973 s on 16 vCPUs (Intel Xeon).", "rev-vdW-DF2 relaxation of a slab in our DFT code (96 atoms): 142 s on 16 vCPUs (Intel Xeon).", "rev-vdW-DF2 single point on a slab in our DFT code, with a search for lower electronic states, 3 runs (96 to 150 atoms): 40 to 200 s each on 16 vCPUs (AMD EPYC, Intel Xeon).", "r²SCAN+rVV10 single point on a slab in our DFT code, with a search for lower electronic states, 2 runs (96 to 150 atoms): 136 to 407 s each on 16 vCPUs (Intel Xeon).", "optB88-vdW single point on a slab in our DFT code, with a search for lower electronic states, 2 runs (96 to 150 atoms): 31 to 113 s each on 16 vCPUs (AMD EPYC, Intel Xeon).", "RPBE single point on a slab in our DFT code, with a search for lower electronic states, 2 runs (96 to 150 atoms): 27 to 73 s each on 16 vCPUs (AMD EPYC, Intel Xeon).", "searches for saddles and their ends with a learned potential, and not DFT (150 atoms): 39 s on one shared H100.", "rev-vdW-DF2 force constants of an adsorbate by finite differences in our DFT code, 9 runs (150 atoms): 726 to 1,924 s each on 16 vCPUs (AMD EPYC, Intel Xeon)."]}